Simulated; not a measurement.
{"material": "amorphous SiO₂/largely crystalline HfO₂ with an oxide layer of 75% V and 25% Ge", "family": "dipole layers between amorphous silica and largely crystalline hafnia", "design": {"dopant": "Ge", "codopant": "V", "share": 75}, "added_cations_1e14_per_cm2": {"Ge": 1.81, "V": 5.44}, "method": "Learned potentials made this structure. NEP89 quenched the two films, and PET-MAD relaxed them, and then, with every mass set to 25 u, melted the middle of the stack at 5000 K, held it at 3200 K for 4.5 ps, cooled it to 1400 K in 9 ps and then to 100 K, and relaxed it. r²SCAN at 500 eV (PAW, Γ point, dipole correction) then relaxed it for up to 12 steps, towards 0.12 eV/Å. Atoms tagged 0 stayed where the potentials put them, and those tagged 2 moved as one body. The undoped stacks' and crystalline oxides' values were calculated beforehand in the DFT code, with the same PAW files. A threshold shift is the vacuum step of a blank, which is the same stack with a layer of HfO₂, less this stack's.", "check_against_measurements": "This method missed its check: for six elements, differences between mean shifts were 0.32 V off, where 0.25 was allowed and predicting no change gives 0.44. That supports a large change's direction, and not its size. The other quantities are unchecked. No measured shift was compared for Ge. No measured shift was compared for V.", "limits": "There is no silicon channel, gate metal or fixed charge, and the layer was put at the interface by hand. The potentials have no explicit long-range electrostatics. PET-MAD's energies favour large dipoles more than r²SCAN's do, so it probably exaggerates differences between layers. The slab's free faces can set its gap. The melt's height is fixed by an assumed volume for each oxide, which the added thickness mostly repeats.", "note": "This is one small glass. Its step scatters from glass to glass by 0.6 to 1.2 V, depending on the layer, so only the mean of many is a prediction. A state's shares are as the DFT code divides it among the atoms, and another division would give other shares.", "zero_of_the_shifts": "The blank only adds HfO₂ to HfO₂, which should shift nothing, yet its vacuum step lies 0.26 ± 0.05 V from that of the stack with no layer, for an unknown cause. So the zero of these shifts is unsure by about that much, and those from the blank were mostly more negative than the measured ones.", "threshold_shift_of_all_cells_V": {"mean": -0.283, "standard_error": 0.065, "cells": 126, "mean_from_the_stack_with_no_layer": -0.012}, "r2SCAN": {"vacuum_step_hafnia_less_silica_eV": -1.833, "slab_gap_eV": 2.383, "highest_filled_state_shares": {"O": 0.95, "Si": 0.0, "Hf": 0.03, "V": 0.01, "Ge": 0.01}, "lowest_empty_state_shares": {"O": 0.26, "Si": 0.0, "Hf": 0.04, "V": 0.7, "Ge": 0.0}, "threshold_shift_V": -0.022, "largest_force_left_eV_per_angstrom": 0.085, "dopants": {"Ge": {"effective_coordination_number": 4.42, "oxygen_bond_angstrom": 1.793, "share_of_its_oxygens_on_Si": 0.0, "share_of_its_oxygens_on_Hf": 0.89}, "V": {"effective_coordination_number": 3.76, "oxygen_bond_angstrom": 1.715, "share_of_its_oxygens_on_Si": 0.17, "share_of_its_oxygens_on_Hf": 0.62}}, "Si_O_Si_bridges": 46, "oxygens_on_one_Si": 4, "O_O_bonds": 0}, "structure_from_the_learned_potentials": {"cell_angstrom": [10.5, 10.5, 30.0], "elements": "O O O O O O O O O O Si O O Si O Si O Si Si Si O O Si O Si Si O O O O O O O O O Si Si Si Si O O O O Si Si Si Si O O O O O O Si O Si Si Si O Si Si O O O Si O O O O O O O Hf O O Hf O O O Hf Hf O Hf O Hf Hf Hf Hf O Hf O O Hf O O O Hf Hf Hf O O O O O O O O O O O O Hf Hf O Hf Hf O O O Hf O O Hf O O O O O Hf O O O O O O Hf O O Hf O O O O Hf V O O O O V O O O O O O O V O V Ge V O O Ge O O V O O O", "tags": "000000101001100110010111001110000001011111110011010100101011101010111111111211222211112211212122112222211112221211221211111121212122122122112222111111111111111111111111111", "positions_angstrom": [[5.554, 1.892, 6.343], [6.562, 4.452, 5.835], [10.26, 9.547, 7.781], [0.335, 1.472, 8.9], [4.855, 10.169, 7.708], [3.696, 0.195, 5.367], [9.54, 4.754, 11.706], [0.95, 10.071, 5.454], [1.23, 9.014, 12.902], [6.982, 8.707, 7.809], [5.445, 3.518, 6.638], [8.351, 9.667, 17.515], [4.663, 1.02, 11.557], [2.313, 3.588, 6.271], [0.058, 5.784, 8.046], [3.602, 7.043, 9.764], [2.399, 5.478, 12.574], [0.138, 5.9, 6.432], [1.889, 1.726, 8.503], [4.487, 7.814, 12.571], [4.656, 7.613, 8.613], [2.106, 7.094, 9.117], [0.346, 8.06, 13.876], [7.984, 3.779, 9.771], [2.177, 0.62, 5.827], [10.296, 10.442, 9.109], [7.031, 4.368, 12.158], [2.022, 0.825, 12.02], [8.734, 2.262, 11.702], [8.821, 9.131, 5.75], [3.919, 3.954, 6.18], [5.776, 3.847, 8.228], [0.394, 7.495, 6.082], [2.238, 0.575, 7.436], [6.264, 9.827, 5.567], [5.707, 10.276, 11.507], [7.304, 8.705, 6.195], [3.2, 1.634, 11.25], [0.826, 6.126, 9.417], [10.112, 6.961, 12.977], [8.853, 0.192, 9.84], [6.244, 5.722, 10.09], [3.639, 7.904, 11.164], [2.655, 4.701, 11.171], [7.601, 5.665, 6.278], [6.919, 4.729, 9.031], [8.642, 0.686, 11.392], [5.296, 9.203, 12.63], [7.612, 5.646, 7.9], [3.76, 5.496, 10.271], [9.173, 5.46, 5.831], [9.871, 0.1, 12.26], [2.057, 3.175, 7.819], [10.387, 9.056, 6.238], [0.789, 9.78, 10.25], [5.102, 0.3, 6.224], [6.615, 5.869, 11.66], [5.566, 8.991, 8.574], [1.335, 4.786, 10.208], [0.881, 10.182, 11.839], [8.329, 3.747, 11.366], [7.103, 7.134, 5.741], [5.409, 6.49, 12.487], [1.957, 2.213, 5.405], [9.462, 6.373, 11.658], [1.336, 4.87, 5.921], [5.768, 9.558, 10.058], [7.917, 6.838, 11.618], [3.137, 3.215, 11.575], [10.255, 6.898, 10.354], [2.95, 1.516, 9.669], [7.19, 0.244, 11.89], [6.612, 0.387, 20.48], [6.564, 3.502, 19.766], [10.194, 4.084, 18.939], [1.382, 7.316, 23.1], [9.912, 1.446, 18.754], [8.379, 1.718, 20.893], [8.382, 5.95, 24.576], [10.132, 4.651, 24.205], [4.885, 2.067, 23.104], [4.885, 5.947, 24.573], [8.446, 3.037, 19.073], [8.375, 6.992, 20.94], [3.127, 0.468, 20.513], [1.443, 3.176, 19.177], [6.63, 9.9, 24.202], [6.635, 4.654, 24.203], [2.886, 7.327, 16.877], [8.377, 8.11, 19.121], [6.631, 8.427, 22.811], [1.194, 1.82, 20.833], [1.382, 2.065, 23.105], [1.455, 4.515, 20.76], [1.381, 8.756, 24.626], [8.38, 0.698, 24.58], [3.941, 5.428, 17.125], [10.043, 0.381, 20.585], [10.13, 9.901, 24.203], [3.133, 3.176, 22.819], [10.133, 3.177, 22.817], [8.379, 8.756, 24.623], [4.886, 3.507, 24.63], [9.997, 9.361, 19.31], [1.263, 7.036, 20.933], [4.746, 3.665, 17.98], [5.016, 1.746, 20.982], [4.879, 0.698, 24.575], [10.132, 8.427, 22.813], [3.132, 8.428, 22.813], [2.689, 9.935, 15.593], [8.382, 7.315, 23.098], [2.996, 5.906, 20.387], [9.701, 1.016, 16.108], [4.881, 7.315, 23.099], [3.134, 4.651, 24.206], [4.815, 9.732, 20.485], [1.383, 5.946, 24.574], [2.506, 4.882, 18.591], [6.712, 5.429, 20.604], [7.27, 6.266, 18.864], [3.083, 7.897, 19.66], [10.194, 5.637, 20.454], [3.009, 10.175, 18.518], [8.383, 3.508, 24.63], [1.344, 7.193, 14.807], [10.13, 5.898, 22.618], [6.785, 1.125, 18.608], [8.382, 2.064, 23.105], [5.765, 5.653, 16.328], [1.382, 3.505, 24.633], [3.125, 0.649, 22.619], [5.15, 7.053, 21.018], [3.132, 5.9, 22.619], [10.128, 0.649, 22.62], [1.253, 8.464, 18.997], [4.882, 8.755, 24.626], [6.63, 0.649, 22.619], [6.258, 10.232, 17.121], [6.267, 8.799, 18.686], [1.379, 0.696, 24.578], [6.634, 5.899, 22.616], [6.635, 3.178, 22.816], [3.131, 9.902, 24.204], [1.811, 5.497, 14.274], [7.081, 9.823, 15.364], [4.908, 8.806, 16.336], [8.507, 4.448, 20.683], [0.571, 4.54, 14.413], [8.086, 8.377, 15.323], [7.936, 4.077, 17.414], [3.288, 2.198, 19.448], [4.677, 6.41, 18.76], [3.76, 7.713, 14.022], [8.102, 9.622, 20.606], [1.952, 1.915, 17.289], [8.142, 7.188, 16.754], [3.454, 8.374, 15.641], [10.201, 6.984, 18.881], [9.87, 0.13, 17.395], [7.264, 5.661, 17.166], [2.904, 0.554, 17.036], [4.563, 4.504, 20.664], [2.978, 4.961, 15.417], [4.855, 8.072, 19.561], [9.737, 8.806, 14.8], [7.454, 7.457, 14.224], [4.831, 3.185, 19.581], [4.556, 0.938, 16.785], [0.838, 9.688, 17.296], [1.449, 9.829, 20.577]]}, "structure_after_r2SCAN": {"cell_angstrom": [10.5, 10.5, 30.0], "elements": "O O O O O O O O O O Si O O Si O Si O Si Si Si O O Si O Si Si O O O O O O O O O Si Si Si Si O O O O Si Si Si Si O O O O O O Si O Si Si Si O Si Si O O O Si O O O O O O O Hf O O Hf O O O Hf Hf O Hf O Hf Hf Hf Hf O Hf O O Hf O O O Hf Hf Hf O O O O O O O O O O O O Hf Hf O Hf Hf O O O Hf O O Hf O O O O O Hf O O O O O O Hf O O Hf O O O O Hf V O O O O V O O O O O O O V O V Ge V O O Ge O O V O O O", "tags": "000000101001100110010111001110000001011111110011010100101011101010111111111211222211112211212122112222211112221211221211111121212122122122112222111111111111111111111111111", "positions_angstrom": [[5.554, 1.892, 6.343], [6.562, 4.452, 5.835], [10.26, 9.547, 7.781], [0.335, 1.472, 8.9], [4.855, 10.169, 7.708], [3.696, 0.195, 5.367], [9.594, 4.745, 11.678], [0.95, 10.071, 5.454], [1.286, 8.977, 12.863], [6.982, 8.707, 7.809], [5.445, 3.518, 6.638], [8.514, 9.701, 17.548], [4.653, 1.001, 11.556], [2.313, 3.588, 6.271], [0.058, 5.784, 8.046], [3.625, 7.027, 9.763], [2.457, 5.459, 12.582], [0.138, 5.9, 6.432], [1.889, 1.726, 8.503], [4.562, 7.809, 12.556], [4.656, 7.613, 8.613], [2.133, 7.086, 9.114], [0.448, 8.011, 13.857], [7.989, 3.772, 9.762], [2.177, 0.62, 5.827], [10.296, 10.442, 9.109], [7.101, 4.363, 12.163], [2.013, 0.824, 12.022], [8.819, 2.26, 11.678], [8.821, 9.131, 5.75], [3.919, 3.954, 6.18], [5.776, 3.847, 8.228], [0.394, 7.495, 6.082], [2.238, 0.575, 7.436], [6.264, 9.827, 5.567], [5.729, 10.289, 11.494], [7.304, 8.705, 6.195], [3.194, 1.623, 11.247], [0.852, 6.122, 9.405], [10.177, 6.915, 12.989], [8.857, 0.181, 9.843], [6.27, 5.721, 10.107], [3.686, 7.878, 11.173], [2.682, 4.69, 11.164], [7.601, 5.665, 6.278], [6.919, 4.729, 9.031], [8.668, 0.686, 11.388], [5.363, 9.199, 12.62], [7.612, 5.646, 7.9], [3.788, 5.479, 10.264], [9.173, 5.46, 5.831], [9.876, 0.052, 12.26], [2.057, 3.175, 7.819], [10.387, 9.056, 6.238], [0.799, 9.776, 10.241], [5.102, 0.3, 6.224], [6.679, 5.862, 11.666], [5.566, 8.991, 8.574], [1.364, 4.783, 10.201], [0.894, 10.161, 11.829], [8.382, 3.739, 11.345], [7.103, 7.134, 5.741], [5.486, 6.491, 12.507], [1.957, 2.213, 5.405], [9.519, 6.362, 11.655], [1.336, 4.87, 5.921], [5.785, 9.56, 10.056], [7.977, 6.831, 11.62], [3.142, 3.202, 11.581], [10.309, 6.906, 10.363], [2.944, 1.511, 9.671], [7.197, 0.302, 11.879], [6.773, 0.431, 20.494], [6.725, 3.536, 19.79], [10.356, 4.11, 18.958], [1.547, 7.34, 23.109], [10.051, 1.464, 18.753], [8.538, 1.749, 20.911], [8.547, 5.975, 24.584], [10.298, 4.675, 24.213], [5.05, 2.091, 23.112], [5.05, 5.972, 24.581], [8.597, 3.065, 19.076], [8.531, 7.016, 20.949], [3.29, 0.491, 20.519], [1.602, 3.212, 19.174], [6.796, 9.924, 24.211], [6.8, 4.679, 24.212], [3.074, 7.338, 16.85], [8.531, 8.145, 19.141], [6.796, 8.451, 22.819], [1.348, 1.855, 20.829], [1.546, 2.089, 23.113], [1.627, 4.55, 20.762], [1.546, 8.78, 24.634], [8.545, 0.722, 24.588], [4.097, 5.457, 17.112], [10.205, 0.421, 20.594], [10.295, 9.926, 24.212], [3.298, 3.201, 22.827], [10.298, 3.201, 22.825], [8.544, 8.781, 24.631], [5.051, 3.532, 24.638], [10.148, 9.389, 19.346], [1.42, 7.07, 20.934], [4.912, 3.688, 17.992], [5.184, 1.78, 20.988], [5.044, 0.722, 24.583], [10.298, 8.451, 22.822], [3.297, 8.452, 22.821], [2.829, 9.96, 15.604], [8.547, 7.339, 23.106], [3.161, 5.929, 20.382], [9.864, 1.009, 16.09], [5.046, 7.34, 23.107], [3.298, 4.675, 24.214], [4.974, 9.764, 20.487], [1.548, 5.971, 24.582], [2.675, 4.9, 18.584], [6.873, 5.463, 20.609], [7.434, 6.295, 18.864], [3.243, 7.924, 19.674], [10.35, 5.659, 20.458], [3.133, 10.189, 18.557], [8.548, 3.532, 24.638], [1.451, 7.146, 14.784], [10.295, 5.923, 22.626], [6.958, 1.162, 18.615], [8.548, 2.089, 23.113], [5.922, 5.685, 16.333], [1.547, 3.529, 24.641], [3.29, 0.674, 22.627], [5.339, 7.099, 21.025], [3.297, 5.924, 22.627], [10.293, 0.673, 22.628], [1.4, 8.498, 19.057], [5.047, 8.78, 24.635], [6.794, 0.674, 22.627], [6.43, 10.266, 17.122], [6.414, 8.827, 18.674], [1.544, 0.721, 24.586], [6.799, 5.924, 22.624], [6.8, 3.202, 22.824], [3.296, 9.927, 24.212], [1.932, 5.452, 14.297], [7.263, 9.849, 15.381], [5.081, 8.849, 16.302], [8.666, 4.477, 20.688], [0.698, 4.495, 14.478], [8.225, 8.378, 15.304], [8.092, 4.105, 17.427], [3.449, 2.236, 19.48], [4.826, 6.422, 18.779], [3.843, 7.723, 14.017], [8.239, 9.646, 20.621], [2.098, 1.932, 17.312], [8.289, 7.211, 16.734], [3.619, 8.411, 15.63], [10.354, 7.012, 18.899], [10.03, 0.147, 17.397], [7.424, 5.686, 17.167], [3.042, 0.563, 17.063], [4.719, 4.536, 20.667], [3.134, 4.933, 15.421], [5.014, 8.096, 19.563], [9.883, 8.78, 14.815], [7.575, 7.482, 14.196], [4.99, 3.214, 19.585], [4.692, 0.943, 16.857], [0.998, 9.704, 17.334], [1.604, 9.865, 20.628]]}, "run_times": ["melt and quench of 2 cells with the learned potential PET-MAD, 64 runs (171 atoms): 2,425 to 5,981 s each on 4 vCPUs (AMD EPYC, Intel Xeon).", "r²SCAN relaxation, 128 runs (171 atoms): 120 to 1,253 s each on 16 vCPUs (AMD EPYC, Intel Xeon).", "HSE06 single point, 4 runs (171 atoms): 640 to 1,909 s each on 16 vCPUs (AMD EPYC, Intel Xeon)."]}